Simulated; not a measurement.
{"material": "Pnma YF₃(111) on Im-3m Ta(110)", "what": "A dielectric film's permittivity, and the inverse capacitance of its ideal interface, calculated in r²SCAN+rVV10", "check_against_measurements": "The interface capacitance from this method failed its check against measurements, so it is only an ideal, abrupt interface's and shouldn't be taken for a real device's. On six measured capacitors it did worse than guessing, being about 60 m²/F too low for two of amorphous Al₂O₃, for which sapphire stood in, and from 7 too low to 9 too high for the others. The permittivities were far better than guessing, but also missed the bars that were set beforehand: the static one through a few crystals with soft modes, and the electronic one narrowly.", "cell": {"method": "Both lattices are from r²SCAN+rVV10 in VASP, and the electrode is strained to fit the film. This is the pair's smallest fit, whose faces needn't be those that would grow. The learned potential PET-MAD, with D3's dispersion, relaxed 32 placings and chose the endings and how the two lie. r²SCAN+rVV10 in our DFT code then relaxed the stack to 0.01 eV/Å, within any symmetry that it nearly had, and with the electrode's last 3 Å held where that potential left it. The DFT runs have no spin. It wasn't searched for unstable modes, and nothing tests whether the two would react.", "film": {"bulk_lattice_lengths_A": [6.37, 6.835, 4.34], "atoms": 112, "thickness_between_outer_atoms_A": 21.8, "plane_at_the_interface_before_relaxing": "2 F"}, "electrode": {"bulk_lattice_lengths_A": [3.294, 3.294, 3.294], "atoms": 40, "thickness_between_outer_atoms_A": 9.6, "plane_at_the_interface_before_relaxing": "8 Ta", "strain_in_the_plane": "+1.6% and −4.6%"}, "shortest_distance_across": "2.07 Å, from the electrode's Ta to the film's F"}, "definitions": "The permittivity is along the film's normal. For a film of thickness t, 1/C per area is t/(ε ε₀) plus this one interface's inverse capacitance, and a capacitor's other interface adds its own. t counts from where the film would begin if all its atoms had the density of its middle, and each Å by which that plane is moved into the film adds 11.29/ε m²/F. A negative value only means that the film acts thinner than t. The added oxide thickness is the same quantity in Å of SiO₂. The electrode's imperfect screening is included. A small part of that, the Fermi level's rise within its bands, was worked out from its levels outside the program. Here t counts from 1.58 Å above the electrode's highest atom. Our DFT code's own output counts t from the input's dielectric_boundary, midway between the two sides, and lacks that small part, so it prints another value.", "with_relaxed_ions": {"method": "r²SCAN+rVV10, on 4×4 k-points with 0.15 eV of Gaussian smearing. A charged sheet over the film draws in 3×10¹² electrons per cm², and the values come from a straight line through the potential's change in the film. The ions relax in its field, at 0 K, with the film free along its normal and in shear but clamped in its plane. Constant forces cancel those that the first relaxation left.", "program": "Our DFT code (PAW, 500 eV)", "known_error": "The permittivity was a median of 4% from measurements at room temperature, on 39 crystals, but four of the five measured above 30 came out 18 to 110% too high. The inverse capacitance failed its check, and in trials on about 40 stacks a thicker film, a tighter relaxation or an electrode's finer k-mesh moved it by up to 0.8 m²/F, but for one that then fell into another structure.", "warnings": ["Some of these results are doubtful; see the notes after them."], "errors_from_the_lines_bend_and_any_leak_alone": {"permittivity": 0.2, "inverse_capacitance_m2_per_F": 0.2}, "static_permittivity": 11.4, "inverse_interface_capacitance_m2_per_F": -0.3, "added_oxide_thickness_A": -0.1, "notes_on_the_results": {"warnings": ["The gate stack's results may be inaccurate because the permittivity varies by 1.9% near the middle of the film. Use a thicker film of one material."]}}, "with_frozen_ions": {"method": "r²SCAN+rVV10, on 4×4 k-points with 0.15 eV of Gaussian smearing. A charged sheet over the film draws in 3×10¹² electrons per cm², and the values come from a straight line through the potential's change in the film. The ions are frozen.", "program": "Our DFT code (PAW, 500 eV)", "known_error": "The permittivity was 5% too high on average, against 36 measured crystals. This inverse capacitance wasn't compared with measurements. A k-mesh twice as fine moved it by up to 0.3 m²/F on ten electrodes. VASP repeated it within 0.5 on five of the six stacks that had a value in both codes.", "errors_from_the_lines_bend_and_any_leak_alone": {"permittivity": 0.001, "inverse_capacitance_m2_per_F": 0.02}, "electronic_permittivity": 2.57, "inverse_interface_capacitance_m2_per_F": -0.4, "added_oxide_thickness_A": -0.1}, "bulk_crystal": {"method": "The dielectric response of the film's bulk crystal in r²SCAN+rVV10, along the film's normal, at 0 K and in a fixed cell", "program": "our DFT code", "known_error": "Against measurements, the electronic value was 5% too high on average (41 crystals). The static one was a median of 5% off (43), but up to 60% too high where a mode is soft, and over three times too high in rutile.", "pressure_at_this_lattice_GPa": 0.1, "static_permittivity": 11.2, "electronic_permittivity": 2.57}, "structure": {"about": "As relaxed above. The first 112 atoms are the film's.", "cell_in_the_plane_A": [[7.708, 0.0], [2.443, 7.719]], "symbols": "F F F F Y F F Y Y F F Y F F F F F F F F Y F F Y Y F F Y F F F F F F F F Y F F Y Y F F Y F F F F F F F F Y F F Y Y F F Y F F F F F F F F Y F F Y Y F F Y F F F F F F F F Y F F Y Y F F Y F F F F F F F F Y F F Y Y F F Y F F F F Ta Ta Ta Ta Ta Ta Ta Ta Ta Ta Ta Ta Ta Ta Ta Ta Ta Ta Ta Ta Ta Ta Ta Ta Ta Ta Ta Ta Ta Ta Ta Ta Ta Ta Ta Ta Ta Ta Ta Ta", "positions_A": "6.06 4.68 39.39; 2.85 6.94 39.11; 6.07 1.55 38.83; 3.86 3.23 38.79; 4.09 5.33 38.37; 1.96 1.36 38.22; 5.92 6.87 38.34; 7.49 5.22 37.88; 4.12 1.27 37.73; 8.27 7.22 37.51; 2.01 4.84 37.56; 7.67 0.86 37.47; 7.90 3.16 37.14; 5.55 4.62 36.80; 3.77 6.84 36.73; 5.81 1.87 36.30; 3.45 2.81 36.22; 7.87 5.36 35.72; 3.75 0.07 35.71; 1.27 1.44 35.59; 1.57 3.64 35.24; 9.56 7.43 35.08; 3.41 4.99 35.03; 5.12 3.47 34.81; 4.03 7.16 34.51; 5.74 5.62 34.32; 7.31 3.15 34.22; 7.60 6.95 34.08; 5.41 1.48 33.76; 3.04 2.84 33.68; 9.02 5.20 33.55; 3.29 0.17 33.14; 0.97 1.09 33.04; 5.41 3.73 32.58; 3.69 6.10 32.49; 9.02 7.48 32.36; 6.84 2.01 32.05; 7.11 5.81 31.93; 8.68 3.33 31.83; 2.67 1.80 31.66; 9.31 5.48 31.31; 3.30 3.94 31.14; 4.86 1.47 31.03; 5.15 5.27 30.91; 5.41 7.52 30.60; 0.60 1.18 30.48; 6.58 3.55 30.38; 3.30 6.20 29.94; 8.68 7.13 29.84; 2.96 2.06 29.41; 8.95 4.43 29.30; 6.57 5.81 29.19; 4.39 0.35 28.88; 4.67 4.14 28.76; 6.24 1.67 28.66; 0.23 0.13 28.48; 6.87 3.81 28.13; 0.85 2.27 27.95; 4.86 7.53 27.85; 2.70 3.60 27.73; 2.96 5.85 27.42; 8.30 7.24 27.30; 4.13 1.88 27.20; 8.56 4.53 26.76; 6.24 5.46 26.67; 0.51 0.40 26.23; 6.50 2.76 26.12; 4.13 4.14 26.02; 4.39 6.40 25.71; 2.23 2.47 25.57; 3.80 0.00 25.47; 7.93 6.19 25.31; 4.43 2.14 24.95; 6.12 0.61 24.76; 2.42 5.85 24.69; 7.97 1.93 24.54; 8.23 4.18 24.24; 5.85 5.56 24.13; 1.68 0.22 24.02; 6.12 2.87 23.58; 3.79 3.79 23.50; 8.24 6.44 23.06; 4.05 1.11 22.94; 1.67 2.48 22.80; 1.94 4.72 22.53; 7.49 0.79 22.36; 3.77 6.05 22.32; 5.47 4.52 22.12; 1.99 0.47 21.77; 6.13 6.65 21.65; 7.67 4.16 21.51; 5.51 0.26 21.38; 5.77 2.50 21.07; 3.44 3.88 20.96; 9.29 6.21 20.81; 3.69 1.22 20.38; 1.35 2.00 20.20; 5.82 4.79 19.84; 4.13 7.10 19.89; 6.83 0.74 19.53; 7.19 3.01 19.40; 7.29 6.98 19.27; 1.40 4.21 19.20; 3.17 2.84 18.92; 9.32 6.33 18.54; 3.57 5.01 18.47; 5.28 2.75 18.31; 5.38 6.37 18.23; 3.00 0.95 17.73; 8.20 2.25 17.61; 7.37 4.99 17.73; 3.27 7.34 17.55; 2.85 4.12 6.00; 1.58 3.16 8.26; 2.83 4.13 10.63; 1.55 3.15 13.05; 2.79 4.22 15.26; 2.89 1.22 6.00; 1.62 0.26 8.26; 2.90 1.23 10.62; 1.66 0.30 13.05; 3.02 1.24 15.53; 7.97 5.08 6.00; 6.70 4.12 8.26; 7.96 5.08 10.64; 6.67 4.09 13.06; 7.89 5.09 15.60; 8.02 2.19 6.00; 6.75 1.23 8.26; 8.02 2.19 10.67; 6.79 1.24 13.03; 8.07 2.24 15.55; 2.80 7.01 6.00; 9.24 6.05 8.26; 2.81 7.03 10.64; 9.22 6.06 13.07; 2.86 7.08 15.49; 5.43 3.15 6.00; 4.16 2.19 8.26; 5.43 3.15 10.61; 4.16 2.19 13.01; 5.35 3.07 15.37; 5.48 0.26 6.00; 6.65 7.02 8.26; 5.49 0.25 10.63; 6.67 7.04 12.94; 5.55 0.18 15.25; 5.38 6.05 6.00; 4.12 5.09 8.26; 5.39 6.06 10.60; 4.08 5.07 12.91; 5.36 5.99 15.04"}, "run_times": ["structure search with the learned potential PET-MAD and D3 (152 atoms): 283 s on 16 vCPUs (Intel Xeon).", "r²SCAN+rVV10 relaxation of the stack in our DFT code (152 atoms): 1,023 s on 32 vCPUs (AMD EPYC).", "r²SCAN+rVV10 gating of the stack with frozen ions in our DFT code (152 atoms): 623 s on 32 vCPUs (AMD EPYC).", "r²SCAN+rVV10 gating of the stack with relaxed ions in our DFT code (152 atoms): 1,359 s on 60 vCPUs (AMD EPYC).", "r²SCAN+rVV10 dielectric response of the bulk crystal in our DFT code (16 atoms): 50 s on 16 vCPUs (AMD EPYC)."]}